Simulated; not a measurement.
{"formula": "TlAgSe2", "space_group": "P-31m", "property": "relaxed structure and ground state", "method": {"name": "OFR2", "program": "VASP 6.6.1", "in_general": "The crystal is relaxed with density functional theory in VASP, a plane-wave PAW code, using OFR2, a meta-GGA functional that takes the density's Laplacian in place of the orbitals' kinetic energy, with spin. DFT starts from a learned potential's guess (PET-MAD or PET-OMat) where that lies near the starting structure, and from the starting structure too where the guess goes far. A few collinear magnetic orders are tried wherever a moment survives, and the relaxation keeps the starting symmetry unless such an order lowers it. All this is at 0 K, for perfectly ordered crystals, without zero-point energy, spin–orbit coupling, a Hubbard U or long-range dispersion forces. VASP gives the energies, forces and stresses, and our own optimiser moves the atoms and the cell, with the stress corrected for the finite cutoff. In our tests 14 of 17 magnets with up to four atoms gave a result, for 4 to 38 core-hours each, and most larger ones hadn't after three hours on 16 CPUs. Its stress missed its energy's slope by enough to move the volumes of elemental H, Mn and Fe by 4 to 5%, and its forces on Zr were noisy by up to 0.08 eV/Å. Two elements that it doesn't take here converged in it to energies that seem too low by over 0.1 eV per atom, and a compound could do the same.", "caveats": ["In our tests this functional took one or more elements, which it isn't run on, to energies that seem too low by over 0.1 eV per atom. A compound could do the same."]}, "caution": "Some of these results are doubtful; see the notes after them.", "values": {"volume_Å3_per_atom": 27.49, "density_g_per_cm3": 7.1, "formation_energy_eV_per_atom": 0.054, "band_gap_eV": 0.0, "magnetic_order": "none"}, "structure": {"cell": {"a": 10.192, "c": 7.335}, "sites": [["Tl", "2e", 0, 0, 0.2478], ["Tl", "4h", "1/3", "2/3", 0.25], ["Ag", "6k", 0.2892, 0, 0.2501], ["Se", "6i", 0.2027, 0.7973, 0], ["Se", "6j", 0.2027, 0.7973, 0.5]], "relaxed_in": "OFR2", "starting_structure": "a measured one from the Crystallography Open Database", "before_relaxation": {"space_group": "P-31m", "cell": {"a": 9.7, "c": 8.25}, "sites": [["Tl", "2e", 0, 0, 0.242], ["Tl", "4h", "1/3", "2/3", 0.242], ["Ag", "6k", 0.35, 0, 0.242], ["Se", "6i", 0.142, 0.858, 0], ["Se", "6j", 0.142, 0.858, 0.5]]}}, "measured": ["The calculation began from the structure of COD 1509541 (Kristallografiya 10 199 1965)."], "notes_on_the_results": {"notes": ["Relaxed TlAgSe₂: space group P-31m, which is within 0.1 Å of space group P6_3/mcm, 24 atoms in the primitive cell, 27.49 Å³ per atom, 7.10 g/cm³", "Neighbours: Tl1 has 3 Ag at 2.95 Å and 2 Tl at 3.63 and 3.70 Å. Tl2 has 6 Se at 2.95 Å [TlSe₆ trigonal prism]. Ag has 4 Se at 2.57 Å and 1 Tl at 2.95 Å [AgSe₄, all to one side, with angles of 88, 91 and 173°]. Se1 has 2 Ag at 2.57 Å (133° apart) and 2 Tl at 2.95 Å. Se2 has 2 Ag at 2.57 Å (133° apart) and 2 Tl at 2.95 Å.", "DFT ends in this structure both from the starting structure and from a learned potential's guess.", "Formation energy: 0.054 eV per atom, from hcp Tl (space group P6_3/mmc), fcc Ag (space group Fm-3m) and trigonal Se (space group P3_121).", "Magnetism: no moments. No lower state came from starting with parallel spins.", "Band gap (OFR2): none, so it is a metal. The density of states at the Fermi level, averaged over about 0.1 eV, is 0.63 per eV per atom."], "on_the_method": {"caveats": ["This structure dates from 1965 and is probably wrong: it has flat rings of six Se, and most of its Tl has no bond to Se."]}}, "run_times": {"this_calculation": ["The learned potential PET-MAD, first guess at the structure, which DFT may not use (24 atoms): 13 s on 4 vCPUs (AMD EPYC).", "VASP, OFR2 single point, 4 runs (24 atoms, light settings): from 5.6 min to 13 min (both of those: 12 k-points, spin-polarised) on 16 vCPUs, summing to 35 min.", "The learned potential PET-OMat, finite-difference Hessian to precondition DFT's relaxation, 6 runs (24 atoms): 9 to 14 s each on 4 vCPUs, summing to 63 s.", "VASP, OFR2 relaxation, 5 runs (24 atoms): from 10 min (12 k-points, 3 steps) to 3.0 h (36 k-points, 8 steps) on 16 vCPUs (AMD EPYC), summing to 7.4 h.", "VASP, OFR2 relaxation (24 atoms, 96 k-points, 3 steps): 45 min on 32 vCPUs (AMD EPYC).", "VASP, OFR2 single point with band energies (24 atoms, 96 k-points, bands at 44 k-points): 28 min on 16 vCPUs (Intel Xeon).", "Together these used 160 vCPU-hours."]}}